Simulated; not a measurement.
{"material": "amorphous SiO₂/largely crystalline HfO₂ with an oxide layer of 75% Ce and 25% Gd", "family": "dipole layers between amorphous silica and largely crystalline hafnia", "design": {"dopant": "Ce", "codopant": "Gd", "share": 25}, "added_cations_1e14_per_cm2": {"Ce": 5.44, "Gd": 1.81}, "method": "Learned potentials made this structure. NEP89 quenched the two films, and PET-MAD relaxed them, and then, with every mass set to 25 u, melted the middle of the stack at 5000 K, held it at 3200 K for 4.5 ps, cooled it to 1400 K in 9 ps and then to 100 K, and relaxed it. r²SCAN in VASP at 420 eV (PAW, Γ point, dipole correction) then relaxed it for up to 12 steps, towards 0.12 eV/Å. Atoms tagged 0 stayed where the potentials put them, and those tagged 2 moved as one body. A threshold shift is the vacuum step of a blank, which is the same stack with a layer of HfO₂, less this stack's. The learned potential is poor for open 4f shells, so it melted Y in place of Gd, and only the DFT relaxation tells the two apart. There Gd is trivalent, with its 4f electrons held in the core, so their levels are left out of the gap. Our DFT code has no PAW file of Eu, Gd or Yb with 4f in the core, so VASP calculated these cells. The undoped ones are our DFT code's.", "check_against_measurements": "This method missed its check: for six elements, differences between mean shifts were 0.32 V off, where 0.25 was allowed and predicting no change gives 0.44. That supports a large change's direction, and not its size. The other quantities are unchecked. No measured shift was compared for Ce. Measured with Gd alone, in other stacks: about −0.35 V from a cap of unknown dose, though +0.11 V without the gate's silicon overlayer (Caraveo-Frescas et al., Applied Physics Letters, 2012).", "limits": "There is no silicon channel, gate metal or fixed charge, and the layer was put at the interface by hand. The potentials have no explicit long-range electrostatics. PET-MAD's energies favour large dipoles more than r²SCAN's do, so it probably exaggerates differences between layers. The slab's free faces can set its gap. The melt's height is fixed by an assumed volume for each oxide, which the added thickness mostly repeats.", "note": "This is one small glass. Its step scatters from glass to glass by 0.6 to 1.2 V, depending on the layer, so only the mean of many is a prediction. A state's shares are of its weight inside VASP's PAW spheres, and another division would give other shares.", "zero_of_the_shifts": "The blank only adds HfO₂ to HfO₂, which should shift nothing, yet its vacuum step lies 0.26 ± 0.05 V from that of the stack with no layer, for an unknown cause. So the zero of these shifts is unsure by about that much, and those from the blank were mostly more negative than the measured ones.", "threshold_shift_of_all_cells_V": {"mean": -0.508, "standard_error": 0.065, "cells": 121, "mean_from_the_stack_with_no_layer": -0.233}, "r2SCAN": {"vacuum_step_hafnia_less_silica_eV": -1.43, "slab_gap_eV": 1.15, "highest_filled_state_shares": {"Si": 0.0, "O": 0.92, "Hf": 0.03, "Gd": 0.01, "Ce": 0.05}, "lowest_empty_state_shares": {"Si": 0.0, "O": 0.01, "Hf": 0.0, "Gd": 0.0, "Ce": 0.99}, "threshold_shift_V": -0.411, "largest_force_left_eV_per_angstrom": 0.123, "dopants": {"Ce": {"effective_coordination_number": 5.38, "oxygen_bond_angstrom": 2.267, "share_of_its_oxygens_on_Si": 0.32, "share_of_its_oxygens_on_Hf": 0.68}, "Gd": {"effective_coordination_number": 5.64, "oxygen_bond_angstrom": 2.342, "share_of_its_oxygens_on_Si": 0.58, "share_of_its_oxygens_on_Hf": 0.42}}, "Si_O_Si_bridges": 42, "oxygens_on_one_Si": 12, "O_O_bonds": 0}, "structure_from_the_learned_potentials": {"cell_angstrom": [10.5, 10.5, 29.0], "elements": "Si O O O O Si Si O O O Si O Si O O Si Si O Si Si O O O O O O O Si O O Si O O O O O O O Si O Si Si O O Si O Si O O O O Si O O O O Si O O O Si O O Si O O Si O O Si Si Si O O O O Hf O O Hf Hf O O O O O Hf O O O O O Hf O O O Hf O O O O O O Hf O O Hf Hf Hf O O O O O Hf O O Hf Hf Hf O O Hf O O Hf O O O O Hf Hf O O Hf O Hf O Hf Hf O Hf Hf O Gd Ce Gd O Ce O Ce O O O Ce Ce O O Ce O O O O O O O O", "tags": "11111010010010001101010101001101001111001001101010010010000111100101101111211121121112111212112221221111212212122111111222222121212211222212222211111111111111111111111", "positions_angstrom": [[9.679, 7.184, 14.743], [6.977, 6.944, 11.641], [2.084, 8.364, 10.782], [9.317, 6.157, 10.783], [10.14, 8.625, 15.334], [1.683, 9.349, 5.726], [9.144, 6.922, 9.381], [3.358, 4.165, 8.322], [4.925, 0.256, 5.484], [8.46, 8.332, 9.744], [9.61, 0.079, 5.91], [5.833, 0.377, 7.95], [3.1, 2.221, 11.189], [0.012, 7.313, 8.602], [5.95, 8.423, 5.154], [5.747, 9.278, 8.22], [8.367, 2.02, 9.854], [0.692, 4.246, 12.285], [7.364, 8.308, 5.998], [6.827, 10.357, 15.299], [2.105, 6.207, 7.569], [2.612, 6.234, 12.186], [8.967, 1.576, 5.732], [10.045, 9.498, 11.5], [4.511, 8.769, 7.275], [5.679, 8.748, 9.726], [7.072, 8.589, 7.582], [4.584, 9.181, 5.681], [8.599, 0.419, 9.923], [1.65, 10.122, 12.596], [1.116, 0.447, 8.031], [4.102, 1.254, 11.991], [8.209, 4.13, 6.422], [3.106, 8.949, 5.003], [8.35, 4.948, 12.962], [4.602, 8.03, 11.826], [7.13, 2.319, 10.864], [1.75, 7.974, 17.875], [8.014, 2.541, 6.654], [8.266, 6.064, 8.323], [8.445, 6.314, 12.174], [0.682, 6.831, 7.198], [0.907, 7.991, 6.12], [3.257, 3.797, 11.6], [6.135, 8.274, 11.229], [1.533, 2.036, 8.016], [8.6, 9.572, 10.742], [8.243, 2.182, 8.226], [1.563, 5.073, 9.997], [2.145, 10.183, 7.038], [6.48, 2.259, 6.247], [1.165, 9.679, 11.098], [10.131, 0.107, 7.468], [10.202, 5.732, 6.542], [7.122, 7.838, 20.022], [7.892, 6.78, 5.829], [8.597, 5.654, 6.773], [3.987, 2.076, 7.056], [8.492, 9.428, 5.591], [1.488, 1.983, 11.397], [2.009, 4.848, 11.56], [3.65, 6.511, 9.757], [9.689, 2.786, 10.447], [5.31, 1.259, 6.688], [0.48, 10.253, 5.032], [3.525, 1.955, 9.656], [3.064, 2.584, 8.254], [1.184, 10.413, 9.605], [6.462, 1.16, 16.205], [2.675, 5.5, 8.889], [3.274, 7.337, 11.138], [0.092, 2.768, 11.814], [9.195, 2.881, 18.79], [3.637, 7.806, 19.727], [1.915, 9.226, 22.183], [0.145, 0.442, 20.299], [5.373, 6.688, 19.835], [7.161, 5.306, 20.305], [8.913, 9.226, 22.182], [5.589, 2.953, 15.946], [1.856, 6.774, 19.74], [3.665, 8.9, 23.996], [3.657, 0.05, 20.358], [1.741, 1.578, 14.562], [4.687, 2.2, 14.311], [1.91, 1.254, 21.982], [1.756, 1.732, 16.548], [2.041, 5.362, 18.142], [3.725, 2.531, 20.05], [5.414, 3.975, 22.182], [7.241, 4.152, 16.628], [8.915, 3.978, 22.185], [3.697, 3.952, 18.658], [3.688, 7.213, 16.051], [3.663, 1.208, 23.936], [0.163, 6.46, 23.946], [3.665, 10.339, 22.465], [3.351, 3.348, 16.67], [7.164, 6.458, 23.941], [1.915, 3.978, 22.18], [0.271, 5.281, 20.236], [3.643, 5.309, 20.304], [1.613, 2.775, 18.681], [5.398, 1.321, 19.816], [0.166, 3.648, 23.995], [7.088, 2.5, 20.079], [5.414, 7.754, 23.572], [0.163, 10.341, 22.466], [7.277, 4.001, 18.703], [7.162, 3.649, 23.997], [1.921, 0.203, 18.191], [0.163, 8.902, 23.995], [8.912, 1.255, 21.985], [0.156, 7.872, 19.901], [7.096, 9.22, 18.454], [5.638, 10.188, 14.141], [8.381, 6.397, 15.421], [8.766, 1.248, 19.88], [8.935, 6.788, 19.81], [8.913, 7.755, 23.572], [8.915, 6.506, 21.988], [3.665, 6.458, 23.944], [5.413, 2.503, 23.571], [5.411, 1.254, 21.985], [0.163, 1.208, 23.938], [0.15, 4.204, 18.326], [7.162, 8.9, 23.996], [8.088, 0.256, 14.321], [5.412, 6.502, 21.988], [8.759, 7.99, 18.095], [8.914, 2.503, 23.571], [1.913, 7.756, 23.576], [3.271, 0.18, 16.121], [5.371, 10.388, 18.384], [0.164, 5.093, 22.473], [5.415, 9.225, 22.18], [3.665, 5.092, 22.47], [7.164, 1.207, 23.942], [2.05, 1.213, 19.927], [7.164, 5.09, 22.47], [1.912, 6.506, 21.991], [1.914, 2.503, 23.568], [7.165, 10.341, 22.468], [3.664, 3.649, 23.996], [8.941, 4.196, 14.888], [3.491, 0.401, 13.963], [10.316, 0.196, 14.138], [6.947, 9.057, 16.263], [6.591, 1.703, 12.899], [8.654, 0.071, 18.274], [6.169, 6.458, 16.211], [7.202, 9.502, 11.661], [7.097, 3.026, 14.328], [5.403, 5.262, 18.35], [10.45, 9.306, 17.683], [3.631, 9.117, 17.781], [9.222, 7.389, 13.163], [0.109, 0.588, 16.341], [2.505, 5.618, 15.775], [5.461, 2.778, 18.18], [9.776, 2.13, 13.048], [5.598, 7.762, 18.01], [0.411, 6.086, 14.945], [8.93, 5.371, 18.344], [7.113, 10.496, 20.32], [0.4, 3.622, 16.405], [4.99, 5.024, 15.396]]}, "structure_after_r2SCAN": {"cell_angstrom": [10.5, 10.5, 29.0], "elements": "Si O O O O Si Si O O O Si O Si O O Si Si O Si Si O O O O O O O Si O O Si O O O O O O O Si O Si Si O O Si O Si O O O O Si O O O O Si O O O Si O O Si O O Si O O Si Si Si O O O O Hf O O Hf Hf O O O O O Hf O O O O O Hf O O O Hf O O O O O O Hf O O Hf Hf Hf O O O O O Hf O O Hf Hf Hf O O Hf O O Hf O O O O Hf Hf O O Hf O Hf O Hf Hf O Hf Hf O Gd Ce Gd O Ce O Ce O O O Ce Ce O O Ce O O O O O O O O", "tags": "11111010010010001101010101001101001111001001101010010010000111100101101111211121121112111212112221221111212212122111111222222121212211222212222211111111111111111111111", "positions_angstrom": [[9.598, 7.065, 14.678], [6.928, 6.93, 11.617], [2.027, 8.259, 10.726], [9.31, 6.18, 10.751], [10.025, 8.51, 15.285], [1.683, 9.349, 5.726], [9.133, 6.943, 9.354], [3.358, 4.165, 8.322], [4.925, 0.256, 5.484], [8.425, 8.347, 9.698], [9.61, 0.079, 5.91], [5.833, 0.377, 7.95], [3.013, 2.141, 11.166], [0.012, 7.313, 8.602], [5.95, 8.423, 5.154], [5.747, 9.278, 8.22], [8.319, 2.05, 9.842], [0.672, 4.226, 12.283], [7.364, 8.308, 5.998], [6.705, 10.218, 15.076], [2.105, 6.207, 7.569], [2.617, 6.175, 12.182], [8.967, 1.576, 5.732], [9.997, 9.432, 11.464], [4.511, 8.769, 7.275], [5.64, 8.744, 9.72], [7.072, 8.589, 7.582], [4.584, 9.181, 5.681], [8.601, 0.463, 9.992], [1.6, 10.007, 12.514], [1.116, 0.447, 8.031], [4.009, 1.102, 11.886], [8.209, 4.13, 6.422], [3.106, 8.949, 5.003], [8.275, 4.88, 12.813], [4.554, 8.009, 11.813], [7.02, 2.325, 10.766], [1.616, 7.829, 17.699], [8.014, 2.541, 6.654], [8.266, 6.064, 8.323], [8.395, 6.28, 12.101], [0.682, 6.831, 7.198], [0.907, 7.991, 6.12], [3.208, 3.708, 11.612], [6.085, 8.26, 11.215], [1.533, 2.036, 8.016], [8.551, 9.568, 10.713], [8.243, 2.182, 8.226], [1.559, 5.057, 9.992], [2.145, 10.183, 7.038], [6.48, 2.259, 6.247], [1.111, 9.576, 11.024], [10.131, 0.107, 7.468], [10.202, 5.732, 6.542], [6.973, 7.642, 19.798], [7.892, 6.78, 5.829], [8.597, 5.654, 6.773], [3.987, 2.076, 7.056], [8.492, 9.428, 5.591], [1.398, 1.931, 11.37], [1.993, 4.801, 11.547], [3.674, 6.471, 9.76], [9.618, 2.84, 10.455], [5.31, 1.259, 6.688], [0.48, 10.253, 5.032], [3.492, 1.933, 9.646], [3.064, 2.584, 8.254], [1.171, 10.368, 9.583], [6.306, 1.038, 15.938], [2.675, 5.5, 8.889], [3.25, 7.286, 11.122], [0.034, 2.768, 11.802], [9.067, 2.71, 18.545], [3.513, 7.59, 19.487], [1.757, 9.021, 21.882], [-0.013, 0.238, 19.988], [5.243, 6.493, 19.574], [7.0, 5.104, 20.026], [8.755, 9.021, 21.881], [5.437, 2.821, 15.736], [1.712, 6.594, 19.489], [3.507, 8.695, 23.695], [3.499, -0.154, 20.049], [1.647, 1.467, 14.392], [4.534, 2.065, 14.124], [1.753, 1.048, 21.681], [1.615, 1.602, 16.355], [1.907, 5.2, 17.879], [3.581, 2.324, 19.778], [5.256, 3.77, 21.881], [7.082, 4.004, 16.409], [8.757, 3.773, 21.884], [3.56, 3.774, 18.431], [3.586, 7.1, 15.886], [3.506, 1.002, 23.635], [0.005, 6.254, 23.646], [3.508, 10.134, 22.164], [3.227, 3.228, 16.434], [7.006, 6.253, 23.64], [1.757, 3.773, 21.879], [0.138, 5.088, 19.954], [3.489, 5.106, 20.03], [1.47, 2.623, 18.444], [5.254, 1.136, 19.543], [0.009, 3.443, 23.694], [6.946, 2.297, 19.8], [5.256, 7.549, 23.271], [0.005, 10.136, 22.165], [7.153, 3.806, 18.46], [7.005, 3.443, 23.696], [1.775, 0.037, 17.955], [0.005, 8.697, 23.694], [8.754, 1.049, 21.684], [0.001, 7.667, 19.671], [6.972, 9.039, 18.231], [5.518, 10.019, 13.921], [8.301, 6.24, 15.292], [8.62, 1.069, 19.602], [8.779, 6.604, 19.548], [8.755, 7.549, 23.272], [8.757, 6.3, 21.687], [3.508, 6.253, 23.643], [5.256, 2.298, 23.27], [5.254, 1.048, 21.684], [0.006, 1.003, 23.637], [0.004, 4.043, 18.083], [7.004, 8.694, 23.695], [7.966, 0.145, 14.12], [5.254, 6.296, 21.687], [8.608, 7.822, 17.884], [8.756, 2.298, 23.27], [1.755, 7.55, 23.275], [3.16, 0.073, 15.991], [5.263, 10.218, 18.121], [0.006, 4.888, 22.172], [5.257, 9.02, 21.879], [3.507, 4.887, 22.17], [7.007, 1.002, 23.642], [1.903, 1.04, 19.659], [7.007, 4.885, 22.169], [1.755, 6.3, 21.69], [1.756, 2.298, 23.267], [7.007, 10.136, 22.168], [3.506, 3.444, 23.695], [8.822, 3.934, 14.664], [3.362, 0.205, 13.853], [10.195, 0.078, 13.986], [6.811, 8.914, 16.038], [6.329, 1.581, 12.709], [8.489, -0.088, 17.999], [6.089, 6.298, 16.017], [7.151, 9.493, 11.617], [6.888, 2.95, 14.109], [5.245, 5.086, 18.079], [10.328, 9.173, 17.53], [3.504, 8.958, 17.605], [9.16, 7.335, 13.111], [-0.023, 0.5, 16.16], [2.426, 5.466, 15.592], [5.311, 2.608, 17.942], [9.712, 2.16, 13.051], [5.504, 7.58, 17.776], [0.394, 6.044, 14.848], [8.776, 5.186, 18.092], [6.977, 10.304, 20.042], [0.292, 3.478, 16.177], [4.834, 4.916, 15.171]]}, "run_times": ["melt and quench of 2 cells with the learned potential PET-MAD, 64 runs (167 atoms): 2,707 to 6,148 s each on 4 vCPUs (AMD EPYC, Intel Xeon).", "r²SCAN relaxation in VASP, 127 runs (167 atoms): 1,610 to 22,745 s each on 16 vCPUs (AMD EPYC, Intel Xeon).", "HSE06 single point in VASP, 4 runs (167 atoms): 1,684 to 2,945 s each on 16 vCPUs (AMD EPYC, Intel Xeon).", "r²SCAN relaxation in VASP, with no result as it passed its time limit: 24,004 s on 16 vCPUs (Intel Xeon)."]}